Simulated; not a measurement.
{"material": "amorphous Ga₀.₉Ti₀.₁O₁.₅₅ on InAlAs₂", "family": "amorphous insulators on silicon, germanium and other cubic channels", "design": {"channel": "InAlAs2", "host": "Ga", "guest": "Ti", "share": 0.1, "nitrogen": 0}, "what": "one periodic stack of amorphous Ga₀.₉Ti₀.₁O₁.₅₅ and InAlAs₂(001), with two interfaces", "formula": "Al24Ga58In24Ti6As40O111", "method": "A stack is periodic, with two abrupt interfaces on InAlAs₂(001), and has no native oxide, interlayer, hydrogen or fixed charge. Both of the channel's faces end in Al and In. The insulator has just enough extra anions to take the electrons of the faces' cut bonds. The channel is an unstrained, ordered cell of eight atoms, and not a random alloy. The insulator was melted and quenched between the faces by the learned potential PET-MAD, with every mass set to 25 u, under restraints that keep the channel whole, its back bonds free of anions, the anions apart and the film unpolarised. Then r²SCAN relaxed it for up to about eight steps at one k-point, with the channel's inner planes held, and lined up the two sides by the potentials at their atoms. The insulator's edges are medians over 6 cells of the glass alone, which PET-MAD quenched and r²SCAN relaxed. They are from PBE0 with 1/ε∞ of exact exchange, in one snapshot of PET-MAD's zero-point and 300 K vibrations. The channel's edges are HSE06's at r²SCAN's lattice, with the valence edge raised as spin–orbit coupling raises r²SCAN's. The code is our DFT code, but for the channel's lattice and spin–orbit shift and the glass's ε∞, which are VASP's.", "check_against_measurements": {"summary": "This method failed its check, against internal photoemission from one group on 12 channels and photoemission from seven groups on silicon. Between channels, a change in the insulator's conduction edge over the channel's valence edge was 0.68 eV off (root mean square), where 0.5 was allowed and predicting no change gives 0.70. A change of insulator was 0.69 eV off for electrons, against 0.64, and 0.87 for holes, against 0.92. Without silica, both were about twice as far off as predicting no change. Against internal photoemission, the conduction edges of insulators other than silica lay 0.5 eV too low on silicon, on average, and 0.5 eV too high on germanium. Barriers for holes were 0.7 eV too high on average, and Al₂O₃'s and HfO₂'s on silicon 0.9 to 2.3 eV too high. Nine of the alloy channels weren't compared, SiGe among them. The channel's gap, which the barrier for electrons subtracts, is unchecked, as are the density, the permittivity and the bonds.", "properties": {}}, "caveats": ["The potential feels no long-range field, and it sets where the ions near the interface end up, and so the interface's dipole. Melting eight pairs again in r²SCAN moved their mean barriers by up to 0.7 eV, and the standard errors leave that out.", "A stack has a gap if r²SCAN gives it over 0.3 eV at its one k-point. The others are averaged in, and the mean is unsound if they are the majority.", "By our own rule, a cell is partly crystallised if its cations' strongest Bragg peak is over half a perfect crystal's. Glassy ones have 0.15 to 0.4 of it, and some lie between.", "The hybrid's gaps of these glasses can miss those of real films by about 2 eV either way. Silica's is 9.9 eV against a measured 8.9 (Afanas'ev and Stesmans, 2000)."], "this_stack": {"electron_barrier_ev": 0.329, "hole_barrier_ev": 3.148, "r2scan_gap_at_one_k_point_ev": 1.438}, "mean_of_all_stacks": {"electron_barrier_ev": 0.119, "hole_barrier_ev": 3.359, "percent_with_a_gap": 100.0}, "partly_crystallised": false, "strongest_bragg_peak_of_the_cations": 0.142, "mean_atom_of_the_channel_faces": {"bonds_to_insulator_anions": 2.125, "bonds_to_insulator_cations": 0.5, "bonds_along_the_face": 0.0, "share_with_under_four_bonds": 0.0}, "largest_force_left_ev_angstrom": 0.631, "quench_ps": 14.7, "structure_from_learned_potential": {"lattice_angstrom": [[11.771, 0.0, 0.0], [0.0, 11.771, 0.0], [0.0, 0.0, 33.202]], "sites_fractional": [["Al", 0.9897, 0.9789, 0.4528], ["In", 0.2121, 0.206, 0.4498], ["Al", 0.9665, 0.4811, 0.4596], ["In", 0.2658, 0.7685, 0.4369], ["Al", 0.4883, 0.9875, 0.4273], ["In", 0.773, 0.2655, 0.4433], ["Al", 0.5279, 0.5176, 0.4377], ["In", 0.7441, 0.7271, 0.4493], ["As", 0.1039, 0.3696, 0.4058], ["As", 0.3734, 0.1339, 0.3963], ["As", 0.1022, 0.8708, 0.3984], ["As", 0.389, 0.6228, 0.3971], ["As", 0.6172, 0.3669, 0.3982], ["As", 0.9004, 0.1312, 0.3996], ["As", 0.6313, 0.8661, 0.3973], ["As", 0.8874, 0.6164, 0.4027], ["Al", 0.0033, 0.2551, 0.3548], ["In", 0.2433, 0.9963, 0.3545], ["Al", 0.994, 0.7423, 0.3553], ["In", 0.2421, 0.4898, 0.3577], ["Al", 0.4973, 0.2502, 0.3536], ["In", 0.76, 0.0088, 0.3565], ["Al", 0.5044, 0.7519, 0.3539], ["In", 0.7515, 0.5006, 0.3554], ["As", 0.1142, 0.125, 0.3102], ["As", 0.3858, 0.375, 0.3102], ["As", 0.1142, 0.625, 0.3102], ["As", 0.3858, 0.875, 0.3102], ["As", 0.6142, 0.125, 0.3102], ["As", 0.8858, 0.375, 0.3102], ["As", 0.6142, 0.625, 0.3102], ["As", 0.8858, 0.875, 0.3102], ["Al", 0.0, 0.0, 0.2659], ["In", 0.25, 0.25, 0.2659], ["Al", 0.0, 0.5, 0.2659], ["In", 0.25, 0.75, 0.2659], ["Al", 0.5, 0.0, 0.2659], ["In", 0.75, 0.25, 0.2659], ["Al", 0.5, 0.5, 0.2659], ["In", 0.75, 0.75, 0.2659], ["As", 0.1142, 0.375, 0.2216], ["As", 0.3858, 0.125, 0.2216], ["As", 0.1142, 0.875, 0.2216], ["As", 0.3858, 0.625, 0.2216], ["As", 0.6142, 0.375, 0.2216], ["As", 0.8858, 0.125, 0.2216], ["As", 0.6142, 0.875, 0.2216], ["As", 0.8858, 0.625, 0.2216], ["Al", 0.0, 0.25, 0.1773], ["In", 0.25, 0.0, 0.1773], ["Al", 0.0, 0.75, 0.1773], ["In", 0.25, 0.5, 0.1773], ["Al", 0.5, 0.25, 0.1773], ["In", 0.75, 0.0, 0.1773], ["Al", 0.5, 0.75, 0.1773], ["In", 0.75, 0.5, 0.1773], ["As", 0.1142, 0.125, 0.1329], ["As", 0.3858, 0.375, 0.1329], ["As", 0.1142, 0.625, 0.1329], ["As", 0.3858, 0.875, 0.1329], ["As", 0.6142, 0.125, 0.1329], ["As", 0.8858, 0.375, 0.1329], ["As", 0.6142, 0.625, 0.1329], ["As", 0.8858, 0.875, 0.1329], ["Al", 0.9936, 0.0042, 0.0869], ["In", 0.2507, 0.2455, 0.0885], ["Al", 0.0014, 0.5, 0.0862], ["In", 0.242, 0.7564, 0.0868], ["Al", 0.4949, 0.0059, 0.0887], ["In", 0.7471, 0.2531, 0.0874], ["Al", 0.5039, 0.5015, 0.0896], ["In", 0.7547, 0.7485, 0.0857], ["As", 0.1147, 0.3647, 0.0429], ["As", 0.3818, 0.1265, 0.0414], ["As", 0.1068, 0.8848, 0.0415], ["As", 0.3932, 0.629, 0.0474], ["As", 0.61, 0.3802, 0.0416], ["As", 0.8711, 0.122, 0.0414], ["As", 0.6215, 0.8939, 0.0474], ["As", 0.8912, 0.625, 0.0386], ["Al", 0.9896, 0.2383, 0.997], ["In", 0.2613, 0.9841, 0.9954], ["Al", 0.9843, 0.7767, 0.9925], ["In", 0.2859, 0.4701, 0.0098], ["Al", 0.492, 0.2569, 0.9956], ["In", 0.6914, 0.0522, 0.995], ["Al", 0.5019, 0.7718, 0.0074], ["In", 0.7732, 0.4724, 0.9974], ["O", 0.2958, 0.3071, 0.5841], ["O", 0.844, 0.522, 0.5701], ["O", 0.5638, 0.0102, 0.6127], ["O", 0.8919, 0.0425, 0.5529], ["O", 0.6787, 0.824, 0.6727], ["Ga", 0.988, 0.8569, 0.7093], ["O", 0.6836, 0.9752, 0.8455], ["O", 0.6903, 0.2107, 0.5875], ["O", 0.4698, 0.8721, 0.5449], ["Ga", 0.8779, 0.0415, 0.8459], ["O", 0.7173, 0.1989, 0.4998], ["Ga", 0.0176, 0.7189, 0.6181], ["O", 0.0285, 0.5021, 0.9114], ["O", 0.7368, 0.7805, 0.9], ["Ga", 0.6887, 0.0285, 0.791], ["O", 0.1169, 0.1771, 0.5509], ["O", 0.7819, 0.4699, 0.9304], ["O", 0.3921, 0.8889, 0.4466], ["Ga", 0.5041, 0.4286, 0.8405], ["Ga", 0.2675, 0.6973, 0.5409], ["Ga", 0.5966, 0.9045, 0.5707], ["Ga", 0.3521, 0.6271, 0.8818], ["O", 0.889, 0.8049, 0.8248], ["O", 0.6203, 0.1715, 0.7948], ["Ga", 0.4644, 0.1563, 0.8161], ["Ga", 0.1649, 0.9522, 0.5079], ["O", 0.9615, 0.0185, 0.715], ["Ga", 0.8637, 0.5173, 0.6272], ["O", 0.2528, 0.5149, 0.951], ["O", 0.1645, 0.7781, 0.6242], ["Ga", 0.9553, 0.7413, 0.7805], ["O", 0.0434, 0.1539, 0.9589], ["Ga", 0.7669, 0.7383, 0.8465], ["O", 0.1196, 0.9358, 0.562], ["Ga", 0.1915, 0.2078, 0.7652], ["Ga", 0.3291, 0.3949, 0.923], ["O", 0.7479, 0.4686, 0.755], ["O", 0.2993, 0.7194, 0.6911], ["O", 0.6239, 0.6443, 0.5524], ["O", 0.5538, 0.5361, 0.8016], ["O", 0.4455, 0.1398, 0.6663], ["O", 0.0043, 0.5734, 0.6381], ["Ga", 0.5986, 0.5205, 0.7434], ["Ga", 0.3371, 0.6416, 0.7375], ["Ga", 0.9933, 0.2721, 0.8318], ["Ga", 0.7053, 0.8035, 0.7276], ["O", 0.5161, 0.8784, 0.9016], ["O", 0.9157, 0.7422, 0.575], ["O", 0.8548, 0.3442, 0.8173], ["O", 0.1046, 0.0662, 0.4702], ["O", 0.592, 0.1787, 0.9715], ["Ga", 0.4469, 0.5255, 0.6075], ["O", 0.2834, 0.2832, 0.5037], ["Ti", 0.1104, 0.4874, 0.7727], ["O", 0.0833, 0.7146, 0.9623], ["O", 0.6122, 0.4177, 0.7001], ["Ga", 0.2999, 0.1742, 0.5485], ["O", 0.9163, 0.9911, 0.8969], ["Ga", 0.5785, 0.5338, 0.5189], ["O", 0.112, 0.6803, 0.5505], ["Ga", 0.0338, 0.0633, 0.5744], ["O", 0.6792, 0.0065, 0.5372], ["O", 0.2609, 0.9617, 0.9338], ["Ga", 0.0022, 0.1358, 0.9075], ["Ga", 0.4152, 0.0389, 0.6266], ["Ga", 0.7206, 0.2636, 0.8263], ["O", 0.0799, 0.4078, 0.8245], ["O", 0.6624, 0.2214, 0.6724], ["O", 0.5135, 0.3743, 0.6231], ["O", 0.9373, 0.8232, 0.6551], ["O", 0.2666, 0.8135, 0.5026], ["O", 0.2588, 0.5511, 0.5131], ["O", 0.9065, 0.3516, 0.9791], ["O", 0.4369, 0.7492, 0.7615], ["O", 0.0705, 0.7913, 0.7494], ["O", 0.6226, 0.7706, 0.8225], ["O", 0.207, 0.1443, 0.7119], ["O", 0.2966, 0.0454, 0.5105], ["Ga", 0.5566, 0.3209, 0.572], ["Ga", 0.8106, 0.9371, 0.5149], ["O", 0.1977, 0.5984, 0.8794], ["O", 0.4055, 0.7067, 0.9256], ["Ga", 0.6282, 0.6711, 0.6628], ["O", 0.4055, 0.8656, 0.9864], ["O", 0.3603, 0.6814, 0.5835], ["O", 0.3947, 0.3478, 0.9709], ["O", 0.0188, 0.1229, 0.8508], ["Ga", 0.2025, 0.9363, 0.6101], ["O", 0.4667, 0.9775, 0.8101], ["O", 0.5187, 0.0367, 0.4759], ["Ga", 0.7947, 0.8722, 0.6383], ["O", 0.7932, 0.0301, 0.6386], ["O", 0.6286, 0.9242, 0.7533], ["Ga", 0.5455, 0.894, 0.8481], ["Ga", 0.9218, 0.3977, 0.9263], ["O", 0.2263, 0.3615, 0.765], ["Ga", 0.469, 0.9034, 0.7615], ["O", 0.8559, 0.3983, 0.6659], ["Ga", 0.3749, 0.8632, 0.9307], ["O", 0.7179, 0.8285, 0.5914], ["Ti", 0.2065, 0.4023, 0.609], ["O", 0.3378, 0.1457, 0.7764], ["O", 0.7041, 0.0099, 0.9332], ["Ga", 0.137, 0.4468, 0.8738], ["Ti", 0.0815, 0.0799, 0.6836], ["O", 0.223, 0.3305, 0.892], ["O", 0.4837, 0.2003, 0.5454], ["O", 0.8537, 0.7919, 0.7378], ["O", 0.5105, 0.1439, 0.8698], ["Ti", 0.6742, 0.1173, 0.6329], ["O", 0.1246, 0.3351, 0.6477], ["O", 0.4424, 0.323, 0.8074], ["O", 0.3961, 0.7225, 0.8425], ["Ga", 0.9772, 0.7432, 0.5215], ["Ga", 0.1341, 0.605, 0.9323], ["O", 0.2932, 0.5208, 0.6302], ["O", 0.8466, 0.9877, 0.4659], ["O", 0.3009, 0.0657, 0.5915], ["O", 0.971, 0.5796, 0.7859], ["Ga", 0.8421, 0.4943, 0.7975], ["O", 0.6449, 0.377, 0.8569], ["O", 0.06, 0.4017, 0.4941], ["O", 0.9903, 0.604, 0.4916], ["O", 0.4291, 0.5148, 0.7381], ["O", 0.8945, 0.2891, 0.5492], ["Ga", 0.6457, 0.0895, 0.8888], ["Ti", 0.0087, 0.363, 0.6818], ["Ga", 0.7113, 0.5018, 0.8832], ["O", 0.0979, 0.432, 0.5693], ["O", 0.5986, 0.7132, 0.9724], ["Ga", 0.809, 0.4152, 0.5319], ["O", 0.8116, 0.7791, 0.5076], ["O", 0.8371, 0.415, 0.4759], ["O", 0.4557, 0.4618, 0.5559], ["O", 0.8448, 0.0512, 0.7911], ["O", 0.3807, 0.9657, 0.7224], ["O", 0.424, 0.2828, 0.7177], ["O", 0.6299, 0.6626, 0.7205], ["Ga", 0.7622, 0.6767, 0.5737], ["Ga", 0.7509, 0.3466, 0.7092], ["Ga", 0.2974, 0.6869, 0.6346], ["O", 0.0406, 0.2056, 0.7788], ["Ga", 0.1028, 0.5359, 0.5254], ["O", 0.9949, 0.2163, 0.6958], ["Ti", 0.5812, 0.7289, 0.92], ["O", 0.9635, 0.2885, 0.8912], ["Ga", 0.9176, 0.1431, 0.7481], ["Ga", 0.8174, 0.8996, 0.926], ["O", 0.4899, 0.6312, 0.6447], ["Ga", 0.3496, 0.422, 0.514], ["Ga", 0.5017, 0.6797, 0.8076], ["O", 0.6262, 0.5983, 0.4662], ["Ga", 0.5851, 0.1228, 0.5128], ["O", 0.3352, 0.9069, 0.6416], ["O", 0.7728, 0.1637, 0.8653], ["Ga", 0.7949, 0.166, 0.5479], ["O", 0.655, 0.3997, 0.5365], ["O", 0.4691, 0.4598, 0.4811], ["O", 0.7888, 0.578, 0.8427], ["O", 0.8752, 0.8554, 0.9732], ["Ga", 0.5225, 0.3033, 0.6739], ["O", 0.0308, 0.8698, 0.492], ["O", 0.0452, 0.4416, 0.7257], ["O", 0.0818, 0.0516, 0.6279], ["O", 0.7994, 0.2367, 0.7422], ["Ga", 0.0479, 0.3076, 0.5376], ["Ga", 0.4043, 0.9316, 0.5014], ["O", 0.5954, 0.601, 0.8921], ["Ga", 0.3806, 0.376, 0.7588], ["O", 0.4103, 0.4764, 0.8817], ["Ga", 0.3685, 0.1312, 0.7165], ["Ga", 0.2813, 0.8752, 0.6935], ["O", 0.2168, 0.5908, 0.7677], ["O", 0.7484, 0.6234, 0.6313], ["O", 0.1393, 0.9311, 0.6901]]}, "structure_after_r2scan": {"lattice_angstrom": [[11.771, 0.0, 0.0], [0.0, 11.771, 0.0], [0.0, 0.0, 33.202]], "sites_fractional": [["Al", 0.9903, 0.982, 0.4534], ["In", 0.2177, 0.207, 0.4515], ["Al", 0.9704, 0.488, 0.4601], ["In", 0.2697, 0.7734, 0.4384], ["Al", 0.4917, 0.9914, 0.4288], ["In", 0.7748, 0.2739, 0.4431], ["Al", 0.5304, 0.5249, 0.4382], ["In", 0.7471, 0.7343, 0.4503], ["As", 0.1071, 0.3699, 0.4066], ["As", 0.3754, 0.1364, 0.3973], ["As", 0.1042, 0.8721, 0.3997], ["As", 0.3892, 0.6272, 0.3976], ["As", 0.6168, 0.3713, 0.3989], ["As", 0.9006, 0.1348, 0.4007], ["As", 0.6326, 0.8686, 0.3981], ["As", 0.8899, 0.6212, 0.4036], ["Al", 0.0046, 0.2563, 0.3549], ["In", 0.2447, 0.9979, 0.3551], ["Al", 0.9965, 0.7447, 0.3555], ["In", 0.2434, 0.4914, 0.358], ["Al", 0.4988, 0.252, 0.3538], ["In", 0.7611, 0.0103, 0.3567], ["Al", 0.5055, 0.7539, 0.3541], ["In", 0.7538, 0.5031, 0.3559], ["As", 0.1142, 0.125, 0.3102], ["As", 0.3858, 0.375, 0.3102], ["As", 0.1142, 0.625, 0.3102], ["As", 0.3858, 0.875, 0.3102], ["As", 0.6142, 0.125, 0.3102], ["As", 0.8858, 0.375, 0.3102], ["As", 0.6142, 0.625, 0.3102], ["As", 0.8858, 0.875, 0.3102], ["Al", 0.0, 0.0, 0.2659], ["In", 0.25, 0.25, 0.2659], ["Al", 0.0, 0.5, 0.2659], ["In", 0.25, 0.75, 0.2659], ["Al", 0.5, 0.0, 0.2659], ["In", 0.75, 0.25, 0.2659], ["Al", 0.5, 0.5, 0.2659], ["In", 0.75, 0.75, 0.2659], ["As", 0.1142, 0.375, 0.2216], ["As", 0.3858, 0.125, 0.2216], ["As", 0.1142, 0.875, 0.2216], ["As", 0.3858, 0.625, 0.2216], ["As", 0.6142, 0.375, 0.2216], ["As", 0.8858, 0.125, 0.2216], ["As", 0.6142, 0.875, 0.2216], ["As", 0.8858, 0.625, 0.2216], ["Al", 0.0, 0.25, 0.1773], ["In", 0.25, 0.0, 0.1773], ["Al", 0.0, 0.75, 0.1773], ["In", 0.25, 0.5, 0.1773], ["Al", 0.5, 0.25, 0.1773], ["In", 0.75, 0.0, 0.1773], ["Al", 0.5, 0.75, 0.1773], ["In", 0.75, 0.5, 0.1773], ["As", 0.1142, 0.125, 0.1329], ["As", 0.3858, 0.375, 0.1329], ["As", 0.1142, 0.625, 0.1329], ["As", 0.3858, 0.875, 0.1329], ["As", 0.6142, 0.125, 0.1329], ["As", 0.8858, 0.375, 0.1329], ["As", 0.6142, 0.625, 0.1329], ["As", 0.8858, 0.875, 0.1329], ["Al", 0.9977, 0.0013, 0.0883], ["In", 0.254, 0.2437, 0.0877], ["Al", 0.0013, 0.4996, 0.0866], ["In", 0.2431, 0.7553, 0.0874], ["Al", 0.4949, 0.0059, 0.0886], ["In", 0.7447, 0.2543, 0.0881], ["Al", 0.5037, 0.4993, 0.0894], ["In", 0.7548, 0.7457, 0.0877], ["As", 0.1119, 0.363, 0.0432], ["As", 0.3884, 0.1263, 0.0388], ["As", 0.1072, 0.8834, 0.0416], ["As", 0.3923, 0.6277, 0.0475], ["As", 0.6075, 0.3755, 0.0402], ["As", 0.8762, 0.1241, 0.0445], ["As", 0.6135, 0.8803, 0.0487], ["As", 0.8902, 0.6276, 0.0392], ["Al", 0.9856, 0.2416, 0.9978], ["In", 0.2589, 0.9859, 0.9957], ["Al", 0.9739, 0.7842, 0.9943], ["In", 0.2806, 0.4715, 0.0111], ["Al", 0.4912, 0.2601, 0.9911], ["In", 0.7247, 0.0149, 0.0012], ["Al", 0.4935, 0.7672, 0.0047], ["In", 0.7667, 0.4779, 0.9993], ["O", 0.2982, 0.309, 0.5875], ["O", 0.8475, 0.5321, 0.5701], ["O", 0.5664, 0.0205, 0.6152], ["O", 0.8963, 0.0508, 0.5527], ["O", 0.6824, 0.8298, 0.6725], ["Ga", 0.9888, 0.8615, 0.7112], ["O", 0.708, 0.9715, 0.8399], ["O", 0.6972, 0.2196, 0.5873], ["O", 0.469, 0.8849, 0.5476], ["Ga", 0.8534, 0.045, 0.8492], ["O", 0.7215, 0.2041, 0.4998], ["Ga", 0.0238, 0.7262, 0.6188], ["O", 0.0162, 0.5015, 0.917], ["O", 0.7322, 0.783, 0.9014], ["Ga", 0.692, 0.0373, 0.7879], ["O", 0.1196, 0.1838, 0.5528], ["O", 0.7711, 0.4747, 0.9323], ["O", 0.3964, 0.8928, 0.4487], ["Ga", 0.4986, 0.4451, 0.8424], ["Ga", 0.2684, 0.7059, 0.5427], ["Ga", 0.5976, 0.9142, 0.5726], ["Ga", 0.3329, 0.6188, 0.8803], ["O", 0.8831, 0.8035, 0.8253], ["O", 0.619, 0.1778, 0.7981], ["Ga", 0.4626, 0.1624, 0.8161], ["Ga", 0.1651, 0.9588, 0.5088], ["O", 0.9615, 0.023, 0.7167], ["Ga", 0.8658, 0.527, 0.6275], ["O", 0.2446, 0.5237, 0.953], ["O", 0.1709, 0.7845, 0.6258], ["Ga", 0.9521, 0.7425, 0.7817], ["O", 0.0329, 0.1553, 0.9593], ["Ga", 0.7552, 0.7482, 0.8463], ["O", 0.1216, 0.9423, 0.5631], ["Ga", 0.1877, 0.2154, 0.7676], ["Ga", 0.3158, 0.3978, 0.9253], ["O", 0.7504, 0.4822, 0.7546], ["O", 0.3061, 0.7274, 0.6935], ["O", 0.6258, 0.6511, 0.5528], ["O", 0.5625, 0.5433, 0.8025], ["O", 0.4249, 0.1578, 0.6665], ["O", 0.0068, 0.581, 0.6383], ["Ga", 0.5955, 0.5281, 0.7445], ["Ga", 0.3356, 0.651, 0.742], ["Ga", 0.9827, 0.2743, 0.8322], ["Ga", 0.7057, 0.808, 0.7272], ["O", 0.5101, 0.8874, 0.9023], ["O", 0.9186, 0.753, 0.5769], ["O", 0.8421, 0.3456, 0.8192], ["O", 0.1045, 0.0703, 0.4709], ["O", 0.585, 0.1981, 0.9582], ["Ga", 0.4491, 0.5266, 0.6092], ["O", 0.2852, 0.2918, 0.5058], ["Ti", 0.1052, 0.4907, 0.7743], ["O", 0.0649, 0.7263, 0.9601], ["O", 0.6101, 0.4213, 0.7016], ["Ga", 0.3027, 0.181, 0.5498], ["O", 0.9071, 0.993, 0.8992], ["Ga", 0.5816, 0.5406, 0.5192], ["O", 0.1131, 0.687, 0.5522], ["Ga", 0.0367, 0.0695, 0.5763], ["O", 0.6814, 0.0128, 0.5385], ["O", 0.2581, 0.9735, 0.9338], ["Ga", 0.9903, 0.1385, 0.908], ["Ga", 0.4169, 0.0503, 0.628], ["Ga", 0.7101, 0.2661, 0.8335], ["O", 0.0707, 0.409, 0.8267], ["O", 0.6531, 0.2146, 0.6721], ["O", 0.5182, 0.3796, 0.6245], ["O", 0.9416, 0.8275, 0.6567], ["O", 0.2682, 0.8225, 0.5046], ["O", 0.2618, 0.5612, 0.5139], ["O", 0.8941, 0.3504, 0.9815], ["O", 0.4393, 0.7585, 0.7642], ["O", 0.0682, 0.7958, 0.7519], ["O", 0.6047, 0.7844, 0.8315], ["O", 0.2036, 0.1533, 0.7146], ["O", 0.2965, 0.0552, 0.5104], ["Ga", 0.5616, 0.3276, 0.5729], ["Ga", 0.8122, 0.9428, 0.5163], ["O", 0.1786, 0.5963, 0.8814], ["O", 0.3947, 0.7168, 0.917], ["Ga", 0.6292, 0.6782, 0.6625], ["O", 0.3937, 0.8592, 0.9851], ["O", 0.3617, 0.6883, 0.5847], ["O", 0.3836, 0.3511, 0.9727], ["O", 0.9979, 0.1256, 0.8518], ["Ga", 0.208, 0.9419, 0.6105], ["O", 0.4735, 0.9926, 0.8097], ["O", 0.5205, 0.0433, 0.4772], ["Ga", 0.8005, 0.8776, 0.6385], ["O", 0.8036, 0.0346, 0.6388], ["O", 0.6304, 0.9308, 0.7521], ["Ga", 0.5565, 0.9554, 0.8559], ["Ga", 0.9081, 0.397, 0.9289], ["O", 0.2253, 0.3684, 0.7678], ["Ga", 0.4731, 0.9104, 0.7632], ["O", 0.856, 0.408, 0.6665], ["Ga", 0.3672, 0.8699, 0.9292], ["O", 0.7186, 0.8359, 0.5924], ["Ti", 0.2091, 0.407, 0.6108], ["O", 0.3324, 0.1527, 0.7794], ["O", 0.6983, 0.0096, 0.9393], ["Ga", 0.1178, 0.4442, 0.8778], ["Ti", 0.0821, 0.0828, 0.6855], ["O", 0.2061, 0.3306, 0.8969], ["O", 0.488, 0.2069, 0.5466], ["O", 0.8529, 0.7962, 0.7388], ["O", 0.5187, 0.113, 0.8712], ["Ti", 0.6834, 0.1223, 0.6317], ["O", 0.124, 0.3424, 0.6495], ["O", 0.4412, 0.3293, 0.8112], ["O", 0.3631, 0.6589, 0.8301], ["Ga", 0.9788, 0.7494, 0.523], ["Ga", 0.1209, 0.6091, 0.9346], ["O", 0.2968, 0.5253, 0.6315], ["O", 0.8467, 0.9866, 0.4663], ["O", 0.3063, 0.0683, 0.5908], ["O", 0.9665, 0.5808, 0.7874], ["Ga", 0.8363, 0.498, 0.8001], ["O", 0.6334, 0.3811, 0.8616], ["O", 0.0648, 0.4092, 0.4946], ["O", 0.9924, 0.6107, 0.4927], ["O", 0.4257, 0.5214, 0.7409], ["O", 0.8997, 0.2988, 0.5495], ["Ga", 0.6327, 0.1348, 0.9115], ["Ti", 0.0065, 0.366, 0.6828], ["Ga", 0.7042, 0.5089, 0.8847], ["O", 0.1051, 0.4384, 0.57], ["O", 0.5856, 0.7134, 0.9678], ["Ga", 0.8132, 0.4243, 0.5321], ["O", 0.8123, 0.7835, 0.5101], ["O", 0.8409, 0.4215, 0.4764], ["O", 0.4578, 0.4666, 0.5571], ["O", 0.8432, 0.0727, 0.7918], ["O", 0.3833, 0.9756, 0.7246], ["O", 0.4319, 0.2852, 0.7229], ["O", 0.6287, 0.6683, 0.7202], ["Ga", 0.7643, 0.6863, 0.5732], ["Ga", 0.754, 0.3653, 0.7118], ["Ga", 0.3058, 0.6924, 0.6368], ["O", 0.0369, 0.2133, 0.78], ["Ga", 0.106, 0.5433, 0.5262], ["O", 0.9928, 0.2189, 0.6962], ["Ti", 0.5707, 0.7352, 0.9153], ["O", 0.956, 0.294, 0.8926], ["Ga", 0.9157, 0.1524, 0.7482], ["Ga", 0.8097, 0.9004, 0.9268], ["O", 0.4903, 0.6377, 0.6449], ["Ga", 0.3518, 0.4311, 0.5148], ["Ga", 0.5009, 0.6871, 0.8117], ["O", 0.63, 0.604, 0.4667], ["Ga", 0.5889, 0.1296, 0.5137], ["O", 0.3388, 0.9179, 0.6438], ["O", 0.754, 0.1718, 0.8753], ["Ga", 0.8013, 0.1756, 0.5474], ["O", 0.659, 0.4074, 0.5371], ["O", 0.471, 0.4688, 0.4819], ["O", 0.7824, 0.5838, 0.8441], ["O", 0.86, 0.8695, 0.9781], ["Ga", 0.521, 0.3039, 0.6755], ["O", 0.032, 0.8746, 0.4932], ["O", 0.038, 0.4394, 0.7282], ["O", 0.0877, 0.0551, 0.6297], ["O", 0.7968, 0.244, 0.7394], ["Ga", 0.0539, 0.3147, 0.538], ["Ga", 0.405, 0.9402, 0.5029], ["O", 0.5826, 0.6033, 0.8886], ["Ga", 0.3799, 0.3819, 0.7619], ["O", 0.4004, 0.4723, 0.8851], ["Ga", 0.3642, 0.1392, 0.7187], ["Ga", 0.2857, 0.883, 0.6952], ["O", 0.2046, 0.5964, 0.7645], ["O", 0.7487, 0.6302, 0.6312], ["O", 0.1425, 0.937, 0.694]]}, "definitions": "The barrier for holes is the channel's valence edge less the insulator's, and that for electrons is the insulator's conduction edge less the channel's. By our own rule, the glass's valence edge passes over one filled level for every 20 anions, which in oxides usually puts it 0.2 to 0.7 eV under the highest, and with nitrogen can put it further. Its conduction edge passes over up to as many empty levels that are spread over fewer than ten atoms.", "run_times": ["r²SCAN and HSE06 on the channel's crystal in our DFT code (8 atoms): 322 s on 16 vCPUs (Intel Xeon).", "melt, quench and vibrations of the glass with PET-MAD, 6 runs (120 atoms): 1,070 to 3,274 s each on 4 vCPUs (AMD EPYC, Intel Xeon).", "r²SCAN relaxation of the glass in our DFT code, 6 runs (120 atoms): 166 to 704 s each on 16 vCPUs (AMD EPYC, Intel Xeon).", "levels of the glass in our DFT code, once with HSE06 and twice with dielectric-dependent PBE0, 6 runs (120 atoms): 421 to 1,448 s each on 16 vCPUs (AMD EPYC, Intel Xeon).", "melt and quench of the insulator on the channel with PET-MAD, 10 runs (263 atoms): 583 to 2,825 s each on 16 vCPUs (AMD EPYC, Intel Xeon).", "r²SCAN relaxation of the stack in our DFT code, 10 runs (263 atoms): 262 to 551 s each on 16 vCPUs (AMD EPYC, Intel Xeon)."]}